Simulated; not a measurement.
{"material": "amorphous Ta₀.₆La₀.₄O₁.₈N₀.₂ on Si", "family": "amorphous insulators on silicon, germanium and other cubic channels", "design": {"channel": "Si", "host": "Ta", "guest": "La", "share": 0.4, "nitrogen": 0.1}, "what": "one cell of amorphous Ta₀.₆La₀.₄O₁.₈N₀.₂", "formula": "La13Ta19N6O58", "method": "Quenched from the melt with the learned potential PET-MAD, which also gave the vibrations, and relaxed with its cell in r²SCAN (our DFT code). The gap with vibrations is from one snapshot, so its difference from the gap at rest is noisy. A gap is at Γ. It passes over one filled level for every 20 anions, and up to as many empty ones that are spread over fewer than ten atoms. The optical permittivity is from r²SCAN in VASP.", "check_against_measurements": {"summary": "This method failed its check, against internal photoemission from one group on 12 channels and photoemission from seven groups on silicon. Between channels, a change in the insulator's conduction edge over the channel's valence edge was 0.68 eV off (root mean square), where 0.5 was allowed and predicting no change gives 0.70. A change of insulator was 0.69 eV off for electrons, against 0.64, and 0.87 for holes, against 0.92. Without silica, both were about twice as far off as predicting no change. Against internal photoemission, the conduction edges of insulators other than silica lay 0.5 eV too low on silicon, on average, and 0.5 eV too high on germanium. Barriers for holes were 0.7 eV too high on average, and Al₂O₃'s and HfO₂'s on silicon 0.9 to 2.3 eV too high. Nine of the alloy channels weren't compared, SiGe among them. The channel's gap, which the barrier for electrons subtracts, is unchecked, as are the density, the permittivity and the bonds.", "properties": {}}, "caveats": ["By our own rule, a cell is partly crystallised if its cations' strongest Bragg peak is over half a perfect crystal's. Glassy ones have 0.15 to 0.4 of it, and some lie between.", "The hybrid's gaps of these glasses can miss those of real films by about 2 eV either way. Silica's is 9.9 eV against a measured 8.9 (Afanas'ev and Stesmans, 2000)."], "quench_ps": 13.8, "partly_crystallised": false, "density_g_cm3": 7.007, "optical_permittivity_zz": 4.151, "gap_ev": {"r2scan": 3.673, "hse06": 4.431, "dielectric_dependent_pbe0": 5.115, "dielectric_dependent_pbe0_with_vibrations": 5.127}, "cations": {"La": {"anions_around": 7.154, "median_bond_angstrom": 2.483}, "Ta": {"anions_around": 5.579, "median_bond_angstrom": 1.977}}, "largest_force_left_ev_angstrom": 0.024, "structure_from_learned_potential": {"lattice_angstrom": [[11.506, 0.0, 0.0], [0.0, 11.506, 0.0], [0.0, 0.0, 11.506]], "sites_fractional": [["Ta", 0.0119, 0.8816, 0.7912], ["La", 0.3508, 0.8653, 0.5481], ["O", 0.9694, 0.5171, 0.7017], ["La", 0.3015, 0.6179, 0.3095], ["O", 0.6022, 0.1405, 0.7679], ["N", 0.9916, 0.727, 0.5336], ["O", 0.1589, 0.8211, 0.742], ["La", 0.7241, 0.3345, 0.5062], ["O", 0.1036, 0.1792, 0.3068], ["Ta", 0.1043, 0.8504, 0.0845], ["O", 0.3667, 0.896, 0.7708], ["O", 0.619, 0.965, 0.1329], ["La", 0.072, 0.5624, 0.0925], ["O", 0.7411, 0.7651, 0.0687], ["O", 0.1545, 0.2916, 0.6847], ["O", 0.5629, 0.1751, 0.0463], ["O", 0.3661, 0.6746, 0.8833], ["O", 0.6104, 0.3589, 0.2979], ["O", 0.1569, 0.734, 0.192], ["O", 0.548, 0.7908, 0.6283], ["La", 0.6764, 0.1754, 0.1984], ["O", 0.9436, 0.8544, 0.3139], ["Ta", 0.6728, 0.904, 0.9934], ["O", 0.1158, 0.5765, 0.381], ["Ta", 0.6915, 0.8029, 0.6952], ["O", 0.9909, 0.2942, 0.8582], ["Ta", 0.9586, 0.2359, 0.2531], ["O", 0.7678, 0.7623, 0.5466], ["O", 0.9749, 0.0136, 0.7157], ["O", 0.7077, 0.611, 0.2432], ["La", 0.8249, 0.9571, 0.4561], ["Ta", 0.8757, 0.6274, 0.6082], ["Ta", 0.8257, 0.7491, 0.2188], ["Ta", 0.0083, 0.3625, 0.6547], ["N", 0.9322, 0.6303, 0.2806], ["O", 0.0514, 0.9403, 0.9387], ["O", 0.3103, 0.2067, 0.0629], ["Ta", 0.9647, 0.4794, 0.3779], ["O", 0.9547, 0.7915, 0.1002], ["O", 0.738, 0.6266, 0.7131], ["O", 0.4907, 0.1215, 0.2757], ["Ta", 0.4259, 0.5438, 0.9696], ["Ta", 0.1365, 0.0076, 0.36], ["Ta", 0.6131, 0.4904, 0.1827], ["N", 0.0479, 0.385, 0.4979], ["O", 0.4504, 0.0458, 0.6088], ["O", 0.866, 0.1085, 0.2883], ["La", 0.7249, 0.6015, 0.9169], ["O", 0.4895, 0.5445, 0.2966], ["O", 0.1532, 0.3724, 0.0517], ["O", 0.6689, 0.122, 0.4429], ["O", 0.0174, 0.4043, 0.2338], ["O", 0.5289, 0.9653, 0.9195], ["Ta", 0.5078, 0.0933, 0.4366], ["Ta", 0.8761, 0.3498, 0.9669], ["O", 0.7264, 0.826, 0.3225], ["N", 0.754, 0.3189, 0.8709], ["O", 0.5809, 0.4782, 0.5094], ["O", 0.1402, 0.7258, 0.9572], ["O", 0.9091, 0.5119, 0.9734], ["O", 0.8875, 0.7815, 0.7712], ["La", 0.1934, 0.2517, 0.8854], ["Ta", 0.0434, 0.7347, 0.3821], ["Ta", 0.4691, 0.4075, 0.4146], ["Ta", 0.3082, 0.3621, 0.1156], ["O", 0.2705, 0.0627, 0.4308], ["O", 0.1364, 0.975, 0.1901], ["O", 0.7865, 0.0017, 0.9457], ["O", 0.2781, 0.8958, 0.0072], ["O", 0.3734, 0.1466, 0.8348], ["N", 0.4501, 0.2557, 0.4786], ["O", 0.3424, 0.4031, 0.9184], ["O", 0.4769, 0.4046, 0.0894], ["O", 0.7233, 0.4151, 0.0878], ["O", 0.493, 0.9309, 0.4216], ["Ta", 0.4722, 0.04, 0.7718], ["La", 0.5461, 0.2958, 0.8979], ["La", 0.8085, 0.1258, 0.7791], ["O", 0.8987, 0.2383, 0.0971], ["O", 0.1787, 0.8436, 0.3987], ["O", 0.2988, 0.5439, 0.0992], ["O", 0.3162, 0.3567, 0.2758], ["O", 0.7319, 0.9586, 0.6667], ["N", 0.8356, 0.5209, 0.4891], ["O", 0.3277, 0.4658, 0.4674], ["La", 0.5997, 0.6892, 0.4318], ["La", 0.2315, 0.2794, 0.4722], ["O", 0.5464, 0.5037, 0.8669], ["La", 0.4229, 0.04, 0.0977], ["O", 0.403, 0.7121, 0.4429], ["Ta", 0.2697, 0.8042, 0.8732], ["O", 0.655, 0.7886, 0.8602], ["O", 0.5489, 0.6081, 0.0665], ["O", 0.8731, 0.2693, 0.6352], ["O", 0.0212, 0.022, 0.4662], ["O", 0.8592, 0.3287, 0.3529]]}, "structure_after_r2scan": {"lattice_angstrom": [[11.945, -0.186, -0.185], [-0.186, 11.415, 0.431], [-0.185, 0.431, 10.895]], "sites_fractional": [["Ta", 0.0119, 0.8316, 0.7828], ["La", 0.3423, 0.8766, 0.5282], ["O", 0.9828, 0.4539, 0.7731], ["La", 0.2824, 0.595, 0.3149], ["O", 0.6255, 0.1574, 0.7444], ["N", 0.9864, 0.7252, 0.6083], ["O", 0.1655, 0.8537, 0.7196], ["La", 0.746, 0.3163, 0.4886], ["O", 0.0961, 0.1701, 0.2851], ["Ta", 0.1068, 0.8561, 0.0743], ["O", 0.3783, 0.908, 0.7516], ["O", 0.5606, 0.8721, 0.1389], ["La", 0.0946, 0.5608, 0.0412], ["O", 0.7574, 0.7512, 0.0732], ["O", 0.1534, 0.2956, 0.6644], ["O", 0.5654, 0.1986, 0.0022], ["O", 0.36, 0.6835, 0.8781], ["O", 0.6131, 0.3817, 0.332], ["O", 0.1603, 0.7219, 0.1673], ["O", 0.5179, 0.7586, 0.6019], ["La", 0.7072, 0.2422, 0.1325], ["O", 0.9628, 0.8759, 0.348], ["Ta", 0.6476, 0.8682, 0.0007], ["O", 0.1088, 0.5927, 0.4326], ["Ta", 0.6538, 0.7853, 0.6744], ["O", 0.0004, 0.2331, 0.8353], ["Ta", 0.9751, 0.2706, 0.2795], ["O", 0.728, 0.8096, 0.5257], ["O", 0.904, 0.9308, 0.7081], ["O", 0.6953, 0.6421, 0.2708], ["La", 0.8332, 0.9882, 0.4739], ["Ta", 0.9039, 0.5916, 0.6822], ["Ta", 0.8361, 0.7717, 0.2307], ["Ta", 0.9966, 0.3284, 0.6386], ["N", 0.913, 0.6538, 0.343], ["O", 0.0317, 0.9316, 0.9157], ["O", 0.3144, 0.2034, 0.0672], ["Ta", 0.9668, 0.4925, 0.3826], ["O", 0.9599, 0.8092, 0.1208], ["O", 0.7528, 0.6265, 0.7029], ["O", 0.5655, 0.1382, 0.2432], ["Ta", 0.4328, 0.5504, 0.9647], ["Ta", 0.1118, 0.0022, 0.3619], ["Ta", 0.5997, 0.5203, 0.2109], ["N", 0.0269, 0.326, 0.4568], ["O", 0.4686, 0.0405, 0.5786], ["O", 0.8532, 0.1746, 0.3292], ["La", 0.7423, 0.5891, 0.942], ["O", 0.4833, 0.5496, 0.3334], ["O", 0.1612, 0.3678, 0.0105], ["O", 0.6723, 0.1193, 0.4762], ["O", 0.0431, 0.4434, 0.2387], ["O", 0.5293, 0.9622, 0.9132], ["Ta", 0.5253, 0.1074, 0.4107], ["Ta", 0.9223, 0.3412, 0.9356], ["O", 0.7525, 0.885, 0.2904], ["N", 0.7759, 0.3078, 0.8954], ["O", 0.5806, 0.392, 0.5872], ["O", 0.1346, 0.7433, 0.9243], ["O", 0.9143, 0.4948, 0.9933], ["O", 0.9326, 0.6881, 0.836], ["La", 0.2149, 0.2389, 0.8665], ["Ta", 0.0318, 0.7383, 0.4414], ["Ta", 0.4806, 0.4008, 0.4521], ["Ta", 0.3074, 0.3618, 0.1078], ["O", 0.2488, 0.0506, 0.43], ["O", 0.1329, 0.9708, 0.1847], ["O", 0.7483, 0.994, 0.9918], ["O", 0.2695, 0.9157, 0.9888], ["O", 0.4028, 0.1563, 0.7953], ["N", 0.4352, 0.2428, 0.4281], ["O", 0.3628, 0.4054, 0.9064], ["O", 0.4662, 0.4191, 0.1158], ["O", 0.6942, 0.4497, 0.1054], ["O", 0.4683, 0.9582, 0.3661], ["Ta", 0.505, 0.045, 0.7484], ["La", 0.5495, 0.3206, 0.8273], ["La", 0.8114, 0.0915, 0.8068], ["O", 0.9254, 0.2678, 0.1045], ["O", 0.1625, 0.8391, 0.4257], ["O", 0.2951, 0.5437, 0.0817], ["O", 0.2686, 0.3678, 0.2679], ["O", 0.6535, 0.9449, 0.7037], ["N", 0.901, 0.4711, 0.5585], ["O", 0.3372, 0.4421, 0.495], ["La", 0.5657, 0.7781, 0.3587], ["La", 0.2291, 0.26, 0.4626], ["O", 0.5571, 0.5233, 0.8693], ["La", 0.4493, 0.0531, 0.0891], ["O", 0.3754, 0.7414, 0.3902], ["Ta", 0.277, 0.8233, 0.8552], ["O", 0.6502, 0.7642, 0.8625], ["O", 0.536, 0.6296, 0.078], ["O", 0.8779, 0.2156, 0.6283], ["O", 0.0239, 0.0434, 0.4859], ["O", 0.8458, 0.4027, 0.3152]]}, "run_times": ["r²SCAN and HSE06 on the channel's crystal in our DFT code (8 atoms): 26 s on 16 vCPUs (Intel Xeon).", "melt, quench and vibrations of the glass with PET-MAD, 6 runs (96 atoms): 1,421 to 2,317 s each on 4 vCPUs (AMD EPYC).", "r²SCAN relaxation of the glass in our DFT code, 6 runs (96 atoms): 282 to 469 s each on 16 vCPUs (AMD EPYC, Intel Xeon).", "levels of the glass in our DFT code, once with HSE06 and twice with dielectric-dependent PBE0, 6 runs (96 atoms): 213 to 388 s each on 16 vCPUs (AMD EPYC).", "melt and quench of the insulator on the channel with PET-MAD, 10 runs (208 atoms): 756 to 1,163 s each on 16 vCPUs (AMD EPYC).", "r²SCAN relaxation of the stack in our DFT code, 10 runs (208 atoms): 144 to 258 s each on 16 vCPUs (AMD EPYC, Intel Xeon)."]}